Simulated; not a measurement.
{"formula": "NaSrSb", "space_group": "P-62m", "property": "refractive index and optical absorption", "method": {"name": "r²SCAN+rVV10 by independent particles, moved to HSE06's gap, without excitons, local fields, phonons or spin–orbit coupling", "program": "dft", "known_error": "In our tests on 54 crystals with direct gaps over 1.2 eV, it missed the refractive index measured below the gap by 3% on average, while Abbe numbers were about a quarter too high, and absorption near the edge was often only half the measured."}, "notes": ["If p, d or f levels of Sb form a band edge, spin–orbit coupling mixes them, which can shrink the spread between polarisations.", "The onsets share the error of HSE06's gap. In our tests on 150 semiconductors to which it gave 1 to 4 eV, HSE06 missed the measured gap by 0.3 eV on average, and was up to about 1 eV too narrow in ionic ones.", "The remaining notes are on the crystal's structure and ground state.", "The gap in r²SCAN+rVV10 is typically 20 to 30% too narrow, by our tests.", "With spin–orbit coupling a gap in r²SCAN+rVV10 is usually too narrow, so it needn't be nearer the real one than the gap without."], "caution": "Some of these results are doubtful; see the notes after them.", "values": {"refractive_index_at_long_wavelengths": 2.84, "electronic_permittivity": 8.09, "refractive_index_at_589_nm": 3.62, "birefringence_at_long_wavelengths": 0.008, "birefringence_at_589_nm": 0.003, "abbe_number": null, "onset_of_direct_absorption_at_1_per_μm_eV": 1.9, "onset_above_band_gap_eV": 0.33, "onset_of_direct_absorption_at_10_per_μm_eV": 2.39, "direct_absorption_at_589_nm_per_μm": 4.4, "efficiency_of_an_ideal_solar_cell_0.5_μm_thick_by_direct_absorption_percent": 25.1}, "structure": {"cell": {"a": 8.21, "c": 4.85}, "sites": [["Na", "3f", 0.241, 0, 0], ["Sr", "3g", 0.5819, 0, 0.5], ["Sb", "1b", 0, 0, 0.5], ["Sb", "2c", "1/3", "2/3", 0]], "relaxed_in": "r²SCAN+rVV10", "starting_structure": "a calculated one, made by putting other elements into a structure from the Materials Project or the Crystallography Open Database and relaxing it with the learned potential PET-OMat"}, "ground_state": {"method": "r²SCAN+rVV10", "program": "dft", "energy_above_hull_meV_per_atom": 0, "magnetic_order": "none"}, "notes_on_the_results": {"notes": ["Every transition is moved up by 0.17 eV, which makes the least direct gap 1.58 eV, as in HSE06. That is also its band gap.", "The transition across r²SCAN+rVV10's least direct gap, at Γ, is allowed: its Kane energy 2|p|²/m is 1.51 eV, as a mean over polarisations (0.00 across c and 4.5 along c).", "Direct absorption that is under 1 per μm, but can still matter in a thick piece, begins at the least direct gap of 1.58 eV.", "Some polarisation reaches 1 per μm at 1.60 eV, and at 2.15 eV all of them do, a spread of 0.56 eV. By axis, it is first reached at 2.15 eV across c and 1.60 eV along c.", "Up to 9 eV, the mean ε₂, smoothed by 0.1 eV, has peaks of 13 at 2.8 eV and 18 at 3.3 eV.", "Light of 589 nm lies above the direct gap, so the index there is the real part of a complex one, which we haven't tested and which can change fast with the wavelength. The mean index rises by 0.8065 from 656 to 486 nm, for an Abbe number of 3.3, which doesn't count, since the crystal absorbs at or near those wavelengths.", "Sunlight (AM1.5G) offers 26.3 mA/cm² above the band gap of 1.58 eV, of which a film 500 nm thick on a mirror, with no reflection at its front, absorbs 21.4. With only the radiative loss of a perfect absorber with that gap, a film's efficiency would be 25.1%.", "Spin–orbit coupling, which is left out, narrows the least direct gap by 0.15 eV, and may move the onsets by as much. The absorption at 589 nm could then be much stronger."]}, "run_times": {"this_property": ["HSE06 single point with band energies (9 atoms, 96 k-points, bands at 2 k-points): 24 s on 16 vCPUs (AMD EPYC).", "r²SCAN+rVV10 single point with independent-particle optics (9 atoms, 96 k-points, 116 bands, k·p interpolation between the k-points): 40 s on 4 vCPUs (AMD EPYC).", "r²SCAN+rVV10 single point with independent-particle optics (9 atoms, 96 k-points, 1 k-point for the optics, 30 empty bands): 34 s on 4 vCPUs (Intel Xeon).", "Together these used 11 vCPU-minutes."]}}